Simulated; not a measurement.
{"formula": "Zr4Ru7Si6", "space_group": "Im-3m", "property": "optical response and colour of a metal", "method": {"name": "r²SCAN", "program": "dft", "known_error": "In our tests on 21 metals, its reflectance near 633 nm missed the measured one by 4 percentage points in the median, but by 19 to 28 in copper, TiN and AuAl₂, and in an earlier test by 38 in VN."}, "notes": ["The spectrum is that of independent particles, without local fields or spin–orbit coupling. The free electrons' damping isn't calculated, but taken as 0.1 eV. The transitions between bands are smeared by 0.1 eV, and their lifetimes, which would smooth peaks and dips, are left out.", "A reflectance is a flat surface's at normal incidence, and the colour is that of its mirror reflection in daylight. They and ε are means over polarisations. The film is free-standing and has that mean ε, and the sunlight is AM1.5G. The sphere is far smaller than the wavelength, and a value for a range is a mean over photon energy. The dip is the lowest clear local minimum from 390 to 750 nm, and its place is only rough.", "The lowest plasmon is taken as the first energy at which ε₁ rises through zero with an ε₂ under 2, or under 5 if that zero is sharp. The strongest peak of energy loss can lie far higher. Over 8 eV ε₁ often grazes zero, so the plasmon can be many eV wide, and another zero could have counted. Its energy hasn't been tested against measurement."], "structure": {"cell": {"a": 8.027}, "sites": [["Zr", "8c", 0.25, 0.25, 0.25], ["Ru", "2a", 0, 0, 0], ["Ru", "12d", 0.25, 0, 0.5], ["Si", "12e", 0.3131, 0, 0]], "relaxed_in": "r²SCAN", "starting_structure": "a calculated one from the Alexandria database"}, "values": {"unscreened_plasma_energy_of_free_electrons_eV": 1.63, "lowest_plasmon_eV": 20.6, "interband_onset_eV": null, "reflectance_percent": {"450 nm": 52, "550 nm": 59, "633 nm": 56, "650 nm": 55}, "permittivity_at_633_nm": {"ε1": 27, "ε2": 30}, "dip_in_reflectance": {"wavelength_nm": 430, "reflectance_percent": 50}, "interband_ε2": {"0.5 eV": 44, "0.75 eV": 44, "1 eV": 21, "1.25 eV": 19, "1.5 eV": 17, "2 eV": 33, "3 eV": 22, "5 eV": 13}, "colour_CIELAB": {"L*": 81, "a*": -3, "b*": 5, "C*": 6}, "sunlight_absorbed_by_an_opaque_piece_percent": 47, "daylight_through_a_10_nm_film_percent": 12, "absorption_of_a_small_sphere_in_water_um2_per_um3": {"400 to 700 nm": 8.5, "700 to 1350 nm": 3.3}, "mean_interband_ε2_from_800_to_2500_nm": 30}, "ground_state": {"method": "r²SCAN", "program": "dft", "energy_above_hull_meV_per_atom": 46, "magnetic_order": "none"}, "notes_on_the_results": {"notes": ["The mean ε₁ first rises through zero at 0.17 eV, but with an ε₂ of 78 that is too damped to count as a plasmon. The lowest zero that is sharp, or has little loss, is the plasmon at 20.60 eV.", "Up to 8 eV, the mean ε₂ of the transitions between bands has local peaks of 63 at 0.6 eV and 36 at 2.2 eV. It is already over 1 at 0.3 eV, the lowest energy that is looked at, so no onset is given. A clear window, in which it stays under 1 just above the plasmon, is looked for only where the plasmon lies under 5 eV.", "The absorption of a small sphere of it in water has no strong, clear peak between 0.5 and 5 eV, but rises to 40 μm² per μm³ by 5 eV. The sphere's plasmon needs ε₁ near −3.5 and a small ε₂."]}, "run_times": {"this_property": ["r²SCAN single point with independent-particle optics (17 atoms, 7×7×7 k-mesh, 229 bands, k·p interpolation between the k-points): 2.4 min on 4 vCPUs (Intel Xeon)."]}}